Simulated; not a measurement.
{"material": "amorphous TeO₂", "defect": "Hf in place of Te", "method": "These results are calculated by density functional theory, in the hybrid HSE06 unless a key names another functional. The film is modelled by 6 periodic cells, with no surface, which were chosen from 8 for a low energy and a wide gap. First the learned potential PET-MAD-S 1.6 quenched them from the melt at about 50 K/ps, with springs to keep hot anions from pairing. r²SCAN then aged each by keeping whichever of over 100 local disturbances lowered it, and r²SCAN+rVV10 relaxed it to zero stress. Plain r²SCAN then relaxed its atoms once more. Each site is a random Te atom of a cell. The film only relaxes about the defect, and isn't melted or annealed with it, so an impurity that was there during growth may be bonded otherwise. Our plane-wave PAW DFT code relaxed each charge at fixed volume and spin, first in r²SCAN (500 eV) from distorted starts and from the neighbouring charges' structures, and then in HSE06 (450 eV) from the best of those, at Γ. Spin–orbit coupling and zero-point motion are left out. Charged cells have Kumagai and Oba's correction, and vertical levels that of Gake et al., both in our own code, with the film's dielectric constants from perturbation theory in r²SCAN, at Γ in one to three of its cells.", "known_error": "In our tests, mostly on vacancies, H and main-group guests in oxides and nitrides, a site's thermodynamic level in HSE06 moved by 0.05 eV in VASP at the same structures (root mean square), by 0.2 in a cell four times as large, and by 0.2 with 60% more starts, which moved a mean of six sites by 0.1. Most hardly moved, and a few by 1 eV or more. Those starts moved HSE06's vertical levels by 0.4 eV, and formation energies in both HSE06 and r²SCAN by 0.2, apart from two sites in Si₃N₄. Where we compared them, HSE06's gaps of such cells lay from about 1.5 eV under measured ones (SiO₂ and AlN) to about 1 over (Nb₂O₅), so whether a level near an edge is in a real film's gap isn't settled.", "check_against_measurements": "In HSE06, eleven vertical levels in amorphous oxides were 0.9 eV from measured absorption, photoemission and detrapping energies (root mean square), which misses our bar of 0.6, though an absorption also has the attraction that these leave out. The error in a change was 1.2 eV, against 2.1 for predicting none. HSE06's thermodynamic levels in two silicate glasses failed against redox potentials in melts: under 80% of pairs were in order, and changes were worse than predicting none. A melt compensates each charge and these cells don't, and the errors follow the defect's charge, by about 1 eV for each unit.", "definitions": "A level is the Fermi level at which two relaxed charges are equal in energy, whatever barrier lies between them. A vertical level keeps the atoms of its first charge, and has no attraction between electron and hole. Each method's edges are its own highest filled and lowest empty levels of the same cell with nothing added. They can be tail states, and they and the film's own traps can lie on the miscoordinated atoms that a fast quench leaves. U is the level at which a charge gains an electron less that at which it loses one. It is given only at sites where every carrier is on or beside the defect, and the spin on the Hf changes in both steps with no bond between anions made or broken, so its mean needn't be the difference of the mean levels. A carrier counts as spread if under about half of it lies in a sphere of 15 atoms' volume. So small a cell can't hold a shallow, hydrogen-like state. A state with no unpaired electron is spin-restricted. Each method has its own state of each charge, which is the lowest that it found, except that one with a spread carrier has to be 0.7 eV lower to count, and one with a carrier trapped elsewhere 0.5 eV. Charges that weren't tried can be lower, as the film itself can trap further carriers. A bond is any contact within 0.45 Å of the covalent radii's sum that no third atom bridges at over 80°. Formation energies have the Fermi level at the method's own valence edge, and exchange atoms with hcp Hf and trigonal Te. They leave out what the glass itself gained, where undoing the defect shows a gain. If the Hf held all the change, its formal valence would be the charge plus 4.", "charges_tried": ["+1", "0", "−1"], "sites": 6, "levels": [{"charges": "+1/0", "above_valence_edge_in_hse06_ev": {"mean": 0.69, "standard_deviation": 0.2, "sites": 6}, "below_conduction_edge_in_hse06_ev": {"mean": 3.24, "standard_deviation": 0.19, "sites": 6}, "above_valence_edge_by_site_in_hse06_ev": [0.73, 0.91, 0.68, 0.74, 0.32, 0.73], "above_valence_edge_in_r2scan_ev": {"mean": 0.31, "standard_deviation": 0.19, "sites": 6}, "notes_on_hse06": ["At all 6 sites a carrier lies mainly on the film's atoms beyond the defect's first neighbours at charge +1, in a trap that the film has anyway or that the defect made."]}, {"charges": "0/−1", "above_valence_edge_in_hse06_ev": {"mean": 2.77, "standard_deviation": 0.29, "sites": 6}, "below_conduction_edge_in_hse06_ev": {"mean": 1.15, "standard_deviation": 0.29, "sites": 6}, "above_valence_edge_by_site_in_hse06_ev": [2.98, 3.24, 2.47, 2.54, 2.78, 2.61], "above_valence_edge_in_r2scan_ev": {"mean": 2.24, "standard_deviation": 0.31, "sites": 6}, "notes_on_hse06": ["At all 6 sites a carrier lies mainly on the film's atoms beyond the defect's first neighbours at charge −1, in a trap that the film has anyway or that the defect made."]}], "states_in_hse06": [{"charge": "+1", "sites_by_where_its_carriers_lie": {"some trapped elsewhere in the film": 6}, "sites_where_it_is_the_lowest_of_the_charges_tried_somewhere_in_the_gap": 6, "sites_by_unpaired_electrons": {"1": 6}, "sites_by_element_with_most_spin": {"Te": 6}, "spin_on_the_added_Hf_where_the_state_has_unpaired_electrons": {"mean": 0.0, "standard_deviation": 0.0, "sites": 6}, "bonds_of_the_added_Hf": {"O": {"mean_number": 6.3, "mean_length_angstrom": 2.15}, "Te": {"mean_number": 0.2, "mean_length_angstrom": 3.27}}, "formation_energy_in_r2scan_ev": {"mean": -7.54, "standard_deviation": 0.65, "sites": 6}}, {"charge": "0", "sites_where_it_is_the_lowest_of_the_charges_tried_somewhere_in_the_gap": 6, "sites_by_unpaired_electrons": {"0": 6}, "bonds_of_the_added_Hf": {"O": {"mean_number": 5.8, "mean_length_angstrom": 2.11}, "Te": {"mean_number": 0.2, "mean_length_angstrom": 3.23}}, "formation_energy_in_r2scan_ev": {"mean": -7.23, "standard_deviation": 0.52, "sites": 6}}, {"charge": "−1", "sites_by_where_its_carriers_lie": {"some trapped elsewhere in the film": 6}, "sites_where_it_is_the_lowest_of_the_charges_tried_somewhere_in_the_gap": 6, "sites_by_unpaired_electrons": {"1": 6}, "sites_by_element_with_most_spin": {"Te": 6}, "spin_on_the_added_Hf_where_the_state_has_unpaired_electrons": {"mean": 0.0, "standard_deviation": 0.0, "sites": 6}, "bonds_of_the_added_Hf": {"O": {"mean_number": 6.2, "mean_length_angstrom": 2.13}, "Te": {"mean_number": 0.2, "mean_length_angstrom": 3.28}}, "formation_energy_in_r2scan_ev": {"mean": -5.0, "standard_deviation": 0.66, "sites": 6}}], "film": {"cells": 6, "atoms_in_a_cell": {"O": 68, "Te": 34}, "atoms_of_all_its_cells_by_number_of_bonds_in_r2scan": {"O": {"1": 22, "2": 363, "3": 23}, "Te": {"3": 36, "4": 129, "5": 39}}, "density_in_r2scan_rvv10_g_per_cm3": 5.56, "static_dielectric_constant_in_r2scan": 26.13, "electronic_dielectric_constant_in_r2scan": 4.64, "gap_in_hse06_ev": 3.92, "gap_in_r2scan_ev": 3.1, "cells_found_to_trap_one_hole_stably_with_nothing_added_in_hse06": "6 of 6", "level_of_that_hole_above_valence_edge_in_hse06_ev": {"mean": 0.71, "standard_deviation": 0.07, "sites": 6}, "cells_found_to_trap_one_electron_stably_with_nothing_added_in_hse06": "6 of 6", "level_of_that_electron_above_valence_edge_in_hse06_ev": {"mean": 3.03, "standard_deviation": 0.13, "sites": 6}}, "run_times": ["a batch of r²SCAN relaxations in our DFT code, 111 runs (102 atoms): 14 to 821 s each on 16 vCPUs (AMD EPYC, Intel Xeon).", "a batch of HSE06 relaxations in our DFT code, 33 runs (102 atoms): 65 to 1,582 s each on 16 vCPUs (AMD EPYC, Intel Xeon)."]}